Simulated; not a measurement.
{"formula": "Ti3CrIn2C2", "space_group": "P3m1", "property": "optical response and colour of a metal", "method": {"name": "r²SCAN", "program": "dft", "known_error": "In our tests on 21 metals, its reflectance near 633 nm missed the measured one by 4 percentage points in the median, but by 19 to 28 in copper, TiN and AuAl₂, and in an earlier test by 38 in VN."}, "notes": ["The spectrum is that of independent particles, without local fields or spin–orbit coupling. The free electrons' damping isn't calculated, but taken as 0.1 eV. The transitions between bands are smeared by 0.1 eV, and their lifetimes, which would smooth peaks and dips, are left out.", "A reflectance is a flat surface's at normal incidence, and the colour is that of its mirror reflection in daylight. They and ε are means over polarisations. The film is free-standing and has that mean ε, and the sunlight is AM1.5G. The sphere is far smaller than the wavelength, and a value for a range is a mean over photon energy.", "These are the figures of the magnetic order that is given, and can change much with that order. The plasma energy and colour can be far off if the moments are false.", "The lowest plasmon is taken as the first energy at which ε₁ rises through zero with an ε₂ under 2, or under 5 if that zero is sharp. The strongest peak of energy loss can lie far higher. Over 8 eV ε₁ often grazes zero, so the plasmon can be many eV wide, and another zero could have counted. Its energy hasn't been tested against measurement.", "The remaining notes are on the crystal's structure and ground state.", "r²SCAN puts the magnetic metals Cr, Fe and Co too low in energy beside many of their compounds, so one that has been made can seem unstable, most of all where that element is among its competing phases.", "r²SCAN can give a metal moments that are too large, or that the real one lacks, and can choose the wrong order."], "caution": "The crystal's structure or ground state is in some doubt; see the notes after the results.", "values": {"unscreened_plasma_energy_of_free_electrons_eV": 3.37, "least_unscreened_plasma_energy_over_polarisations_eV": 1.3, "polarisation_of_plasmon_and_onset": "across c", "lowest_plasmon_eV": 15.24, "interband_onset_eV": null, "reflectance_percent": {"450 nm": 47, "550 nm": 52, "633 nm": 53, "650 nm": 52}, "permittivity_at_633_nm": {"ε1": 6.1, "ε2": 23}, "interband_ε2": {"0.5 eV": 27, "0.75 eV": 28, "1 eV": 29, "1.25 eV": 22, "1.5 eV": 24, "2 eV": 22, "3 eV": 14, "5 eV": 11}, "colour_CIELAB": {"L*": 77, "a*": -1, "b*": 5, "C*": 5}, "sunlight_absorbed_by_an_opaque_piece_percent": 47, "daylight_through_a_10_nm_film_percent": 22, "width_of_hyperbolic_range_eV": 0.06, "absorption_of_a_small_sphere_in_water_um2_per_um3": {"400 to 700 nm": 13, "700 to 1350 nm": 4.6}, "mean_interband_ε2_from_800_to_2500_nm": 26}, "structure": {"cell": {"a": 3.117, "c": 13.912}, "sites": [["Ti", "1a", 0, 0, 0], ["Ti", "1a", 0, 0, 0.3483], ["Ti", "1b", "1/3", "2/3", 0.5084], ["Cr", "1b", "1/3", "2/3", 0.8507], ["In", "1a", 0, 0, 0.6832], ["In", "1b", "1/3", "2/3", 0.174], ["C", "1c", "2/3", "1/3", 0.4282], ["C", "1c", "2/3", "1/3", 0.9176]], "relaxed_in": "r²SCAN", "starting_structure": "a calculated one from the Open Quantum Materials Database"}, "ground_state": {"method": "r²SCAN", "program": "dft", "energy_above_hull_meV_per_atom": 70, "magnetic_order": "ferromagnetic", "kind_of_order_is_decided_in_this_method": false}, "notes_on_the_results": {"notes": ["The free electrons' plasma energy is 3.37 eV (4.0 across c and 1.3 along c). The plasmon is given for light polarised across c, where the crystal conducts best. That polarisation's ε₁ first rises through zero at 0.67 eV, but with an ε₂ of 33 that is too damped to count as a plasmon. The lowest zero that is sharp, or has little loss, is the plasmon at 15.24 eV.", "Up to 8 eV, the mean ε₂ of the transitions between bands has a local peak of 33 at 0.9 eV. For light polarised across c, the ε₂ of the transitions between bands is already over 1 at 0.3 eV, the lowest energy that is looked at, so no onset is given. A clear window, in which it stays under 1 just above the plasmon, is looked for only where the plasmon lies under 5 eV.", "At 633 nm, depending on the polarisation, it reflects 54% across c and 49% along c, a contrast of 5 points.", "The absorption of a small sphere of it in water has no strong, clear peak between 0.5 and 5 eV, but rises to 52 μm² per μm³ by 5 eV. The sphere's plasmon needs ε₁ near −3.5 and a small ε₂.", "From 0.33 eV to 0.39 eV the crystal is hyperbolic: ε₁ is negative for one polarisation and positive for another, and in both larger in size than ε₂. The loss matters least at 0.38 eV, where ε is −61 + 58i across c and 28 + 27i along c. Its lower end is set by the positive ε₁, and just beyond it ε is 27 + 27i along c. Its upper end is set by the negative ε₁, and just beyond it ε is −53 + 54i across c.", "The remaining notes are on the crystal's structure and ground state.", "The magnetic order is undecided, since the lowest states are too close to rank with confidence."]}, "run_times": {"this_property": ["r²SCAN single point with independent-particle optics (8 atoms, 1,024 k-points, 102 bands, k·p interpolation between the k-points, spin-polarised): 73 s on 16 vCPUs (Intel Xeon)."]}}